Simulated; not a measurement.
{"formula": "Al8SbAs7", "space_group": "F-43m", "property": "point defect", "of": {"defect": "O on Sb's site"}, "method": {"name": "DD-RSH-CAM supercell at one k-point, with the atoms relaxed from where r²SCAN left them after a search in PBEsol, and corrected for its size, with r²SCAN's changes of energy in a larger supercell of 128 atoms", "program": "Our DFT code for the hybrid's energies, with VASP 6.6.1 for the search and the defect's orbitals, our DFT code for the band gap and the permittivities, and pydefect 0.10.1 for the correction", "known_error": "Seventeen donors' levels were 0.19 eV from measured ones on average, but the six deeper than 0.1 eV were 0.4 off and the worst 1.7; those tests had no larger supercell and no relaxation in the hybrid. Those checks against measurement, and any on this hybrid's levels in the notes, took its energies from VASP, and weren't repeated with our DFT code's, which are used here."}, "notes": ["Charges from +1 to −1 were calculated, in a supercell of 64 atoms whose images lie 11.5 Å apart. There, at one mean-value k-point, away from Γ, VASP relaxed nine defect structures with PBEsol, and then, with r²SCAN, the best at each charge that the defect held. A relaxation stops, often at its first step in the second functional, once it is predicted to gain under 4 meV more in the first or 8 meV in the second, and that gain is counted. One that runs out of steps may have up to 50 meV left. The size correction (after Kumagai and Oba) uses a static permittivity of 10.5.", "Only the nearest neighbours are listed, so longer bonds may be left out.", "The remaining notes are on the crystal's structure and ground state.", "The gap in r²SCAN is typically 20 to 30% too narrow, by our tests.", "With spin–orbit coupling a gap in r²SCAN is usually too narrow, so it needn't be nearer the real one than the gap without."], "caution": "Some of these results are doubtful; see the notes after them.", "values": {"host_band_gap_eV": 1.81, "stable_charges": [1, 0, -1], "transition_levels": [{"charges": "+1/0", "above_valence_band_eV": 1.2, "below_conduction_band_eV": 0.61}, {"charges": "0/-1", "above_valence_band_eV": 1.35, "below_conduction_band_eV": 0.46}]}, "structure": {"cell": {"a": 11.485}, "sites": [["Al", "16e", 0.13, 0.13, 0.13], ["Al", "16e", 0.6246, 0.6246, 0.6246], ["Sb", "4a", 0, 0, 0], ["As", "4b", 0.5, 0.5, 0.5], ["As", "24g", 0.5004, 0.25, 0.25]], "relaxed_in": "r²SCAN", "starting_structure": "an ordered model of a disordered alloy, made by putting other elements into a structure from the Materials Project or the Crystallography Open Database and relaxing it with the learned potential PET-OMat"}, "ground_state": {"method": "r²SCAN", "program": "our DFT code", "energy_above_hull_meV_per_atom": 20, "magnetic_order": "none"}, "notes_on_the_results": {"notes": ["VASP then relaxed the perfect cell and four of the defect's structures in DD-RSH-CAM, on the same lattice. The perfect cell's atoms moved by up to 0.01 Å, which gained 0.00 eV, and the defect's structures were given the same moves beforehand. The valence-band top is the perfect cell's highest level, moved by r²SCAN's step from its k-point to the true top. The gap of 1.81 eV is DD-RSH-CAM's by our DFT code on r²SCAN's structure, plus the 0.03 eV by which relaxing widened it at the cell's k-point. These values leave out spin–orbit coupling, which narrows the ground state's gap by 0.12 eV. DD-RSH-CAM's share of exact exchange falls from 100% at short range to 12% at long range, which is the inverse of the crystal's electronic permittivity, and is half way between at 0.4 Å. Our DFT code then relaxed each of VASP's DD-RSH-CAM supercells further, with its own PAW files, starting from VASP's spins, and sought no other spin. The hybrid's structures, energies and forces, the potentials for its size corrections and the perfect cell's moves, gain and levels are all our DFT code's. VASP's runs give only the shapes and heights of the defect's orbitals, which decide whether a state counts, and the atoms' shares of the spin.", "With r²SCAN, VASP also relaxed the states that are stable or nearly so in a larger supercell, of 128 atoms whose images lie 16.2 Å apart, and corrected them likewise. That changed their energies by +0.09 eV at +1, −0.08 eV at 0 and −0.12 eV at −1. DD-RSH-CAM wasn't run in that cell, and its energies at those charges are given the same changes. A still larger cell might move a level by up to as much again, either way.", "As the Fermi level rises through the gap, the defect's charge goes from +1 to 0, then −1. (+1/0) lies 1.20 eV above the valence-band top and 0.61 eV below the conduction-band bottom. (0/−1) lies 1.35 eV above the valence-band top and 0.46 eV below the conduction-band bottom.", "Counting from the valence-band top, the study from r²SCAN's energies, in HSE06's gap of 1.7 eV, has (+1/0) at 1.07 eV; (0/−1) unsettled at 1.36 eV. That puts (+1/0) 0.59 eV below HSE06's conduction-band bottom. That study's energy at a charge of 0 isn't plain r²SCAN's, whose self-interaction tends to spread a carrier. The trapped electron's energy is taken from its orbital, as calculated in the same structure without that carrier. Not all of that study's levels are settled.", "At a charge of +1, it has 3 Al at 1.91 Å, where Sb had 4 Al at 2.58 Å, and lies 0.6 Å off the site. At a charge of 0, with one unpaired electron and 38% of the atoms' spin on one Al, it has 3 Al at 1.88 Å, where Sb had 4 Al at 2.58 Å, and lies 0.7 Å off the site. At a charge of −1, it has 3 Al at 1.82 to 1.95 Å, where Sb had 4 Al at 2.58 Å, and lies 0.9 Å off the site, and one Al atom has moved 1.1 Å towards the defect's site.", "With self-interaction taken out, the study in r²SCAN traps an electron 0.59 eV from the conduction-band bottom, at a charge of 0. Methods can differ by half an eV or more on such a carrier, even on one structure.", "No figures are given for its capture of a hole at a charge of 0, since the larger supercell changed the energies of the two charges, but the atoms' relaxation between them was calculated only in the smaller one.", "The charge 0 is stable by only 0.08 eV, which is within this method's error, so it may not be stable at all."]}, "run_times": {"this_property": ["Our DFT code, r²SCAN DFPT permittivity and Born charges with their ground state (16 atoms, 4×4×4 k-mesh, 4×4×4 k-mesh for the density and further k-points of its own for the field's response): 18 s on 16 vCPUs (AMD EPYC).", "Our DFT code, RPA@r²SCAN dielectric matrix at one q-point with its ground state (16 atoms, 1 k-point, 1,580 empty bands, 150 eV screening cutoff): 25 s on 16 vCPUs (AMD EPYC).", "Our DFT code, DD-RSH-CAM single point (16 atoms, 4×4×4 k-mesh): 67 s on 16 vCPUs (AMD EPYC).", "Our DFT code, r²SCAN single point (16 atoms, 3×3×3 k-mesh): 7 s on 4 vCPUs (AMD EPYC).", "Our DFT code, HSE06 single point (16 atoms, 4×4×4 k-mesh): 30 s on 16 vCPUs (AMD EPYC).", "Our DFT code, r²SCAN single point with band energies (16 atoms, 4×4×4 k-mesh, bands at 4 k-points): 11 s on 4 vCPUs (AMD EPYC).", "Our DFT code, r²SCAN DFPT Γ-point phonons, permittivity and Born charges with their ground state (16 atoms, 4×4×4 k-mesh, 4×4×4 k-mesh for the density and further k-points of its own for the field's response): 36 s on 16 vCPUs (AMD EPYC).", "pydefect, finite-size charge corrections, 17 runs: 2 to 3 s each on 4 vCPUs, summing to 38 s.", "pydefect, finite-size charge corrections, 3 runs: 2 s each on 16 vCPUs (AMD EPYC), summing to 6 s.", "Our DFT code, DD-RSH-CAM single point of a supercell (64 atoms, 1 k-point): 5.6 min on 4 vCPUs (Intel Xeon).", "Our DFT code, DD-RSH-CAM single point of a supercell (64 atoms, 1 k-point): 86 s on 16 vCPUs (Intel Xeon).", "Our DFT code, DD-RSH-CAM further relaxation of a supercell's atoms, 5 runs (64 atoms, 1 k-point): from 31 min (3 steps) to 4.0 h (spin-polarised, 4 steps) on 4 vCPUs (Intel Xeon), summing to 8.3 h.", "Its runs, timed or not, include those on the perfect crystal, and the semilocal search for the defect's structures."]}}